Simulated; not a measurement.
{"material": "In(101) on CaWO₄(001) (scheelite structure)", "family": "metal films on oxides and halides", "design": {"metal": "In(101)", "substrate": "CaWO4(001)"}, "interface": "In(101) on CaWO₄(001) (scheelite structure)", "metal_structure": "body-centred tetragonal", "model": "A clean film on a clean face, at 0 K. It is strained to a common cell with at least six of its atoms to a layer, and never to a smaller one or a multiple of that, even where the two lattices match, so it usually meets the face at many different sites. The work of adhesion is the work to part them, or twice the metal's surface energy if that is less. The contact angle follows from it by the Young–Dupré equation.", "method": "r²SCAN+rVV10 with PAW at 450 eV, in the DFT code. The learned potential PET-MAD searched for the face's reconstruction and the film's placing, and DFT relaxed the lowest that it found, with the ceramic's lower half held and the film's outer layers rigid. There is no dipole correction. Each material's crystal and surface energy, and an insulator's band edges, were calculated once beforehand, and aren't among this design's timed runs.", "check_against_measurements": {"summary": "The work of adhesion was compared with published wetting, mostly read at second hand (Harding 1970, Ogino 1973, Li 1992, Gladkikh 2015, and others). Nearly all is of liquid drops, whose works were divided by 0.78, the median ratio of the liquids' measured tensions to the calculated surface energies. On 46 pairs, changes were 0.73 J/m² off, against 0.84 for predicting none, but changes of substrate alone were no better than predicting none, and Fe, Co and Ni on silica came out about 1 J/m² too low. So the least change is supported only for a change of metal. A single contact angle, fitted to all pairs, does better, at 0.60. Pairs that reacted in the laboratory were left out, though some are allowed here, such as Ti on MgO. The angle was not scored, and the height and the barrier are unchecked. Three pairs that were found later, on Y₂O₃ and BaTiO₃, were missed by 0.4 to 0.6 J/m², and leave those figures nearly as they are. Only 16 of the listed crystals were compared, so the rest are unchecked, as are films of Sb, Bi and compounds.", "properties": {"work of adhesion": {"bar": "missed, with an error in a change of 0.73 J/m² where at most 0.45 was allowed, and 73% of signs right where 80% were needed", "least_change_taken_as_resolved": "0.8 J/m²"}}, "failed": {"a work of adhesion's change between two substrates": "an error in a change of 0.68 J/m², against a bar of 0.45 and 0.60 for predicting no change"}}, "warnings": ["There is no Hubbard U, and no spin unless the metal is a magnet, so electrons that pass to the oxide's cations are poorly described."], "work_of_adhesion_J_per_m2": 0.33, "work_to_part_J_per_m2": 0.33, "work_to_part_before_sides_relax_J_per_m2": 0.36, "work_to_part_by_PET_MAD_J_per_m2": 0.18, "given_back_as_sides_relax_J_per_m2": {"film": 0.02, "ceramic": 0.01}, "contact_angle_degrees": 111, "metal_surface_energy_J_per_m2": 0.52, "ceramic_surface_energy_mean_of_both_faces_J_per_m2": 0.75, "first_layer_above_highest_ceramic_atom_angstrom": 2.81, "first_layer_to_nearest_ceramic_atom": {"In–O": {"least_angstrom": 2.86, "mean_angstrom": 3.23, "film_atoms": 15, "film_atoms_near_the_least": 7, "near_means_within_angstrom": 0.35}, "In–Ca": {"least_angstrom": 3.72, "mean_angstrom": 4.3, "film_atoms": 15, "film_atoms_near_the_least": 4, "near_means_within_angstrom": 0.35}, "In–W": {"least_angstrom": 4.03, "mean_angstrom": 4.4, "film_atoms": 15, "film_atoms_near_the_least": 9, "near_means_within_angstrom": 0.35}}, "in_the_top_angstrom_of_a_cell_of_the_bare_face": "2 O", "area_angstrom2": 136.1, "film_principal_strains": [-0.0, -0.0451], "angle_as_laid_between_film_shortest_in_plane_bond_and_face_shortest_repeat_degrees": 40.6, "k_mesh": [2, 2, 1], "electron_barrier_with_HSE06_edges_eV": 1.02, "ceramic_HSE06_gap_on_its_mesh_eV": 5.69, "barrier_range_over_the_middle_atoms_eV": 0.21, "barrier_definition": "The bulk's HSE06 conduction edge, lined up on the electrostatic potential at the slab's middle atoms, less the slab's r²SCAN+rVV10 Fermi level. The range is the span of those atoms' line-ups. That span is between single sites of a thin, relaxed slab, and isn't the mean's error. In 173 test designs the innermost atoms alone moved the mean by at most about 0.25 eV.", "bulk_HSE06_and_r2SCAN_edges_seconds_on_16_CPUs": 57, "crystals": ["CaWO₄ is indexed in I41/a, with a = 5.217 Å, c = 11.261 Å, as DFT relaxed it. It started from the Crystallography Open Database's entry 9009627, which PET-MAD relaxed first."], "structure_relaxed_by_PET_MAD": {"cell_angstrom": [[5.217, 10.433, 0.0], [-10.433, 5.217, 0.0], [0.0, 0.0, 32.865]], "elements": ["O", "O", "O", "O", "O", "O", "O", "O", "O", "O", "Ca", "Ca", "Ca", "Ca", "Ca", "W", "W", "W", "W", "W", "O", "O", "O", "O", "O", "O", "O", "O", "O", "O", "O", "O", "O", "O", "O", "O", "O", "O", "O", "O", "Ca", "Ca", "Ca", "Ca", "Ca", "W", "W", "W", "W", "W", "O", "O", "O", "O", "O", "O", "O", "O", "O", "O", "O", "O", "O", "O", "O", "O", "O", "O", "O", "O", "Ca", "Ca", "Ca", "Ca", "Ca", "W", "W", "W", "W", "W", "O", "O", "O", "O", "O", "O", "O", "O", "O", "O", "O", "O", "O", "O", "O", "O", "O", "O", "O", "O", "Ca", "Ca", "Ca", "Ca", "Ca", "W", "W", "W", "W", "W", "O", "O", "O", "O", "O", "O", "O", "O", "O", "O", "In", "In", "In", "In", "In", "In", "In", "In", "In", "In", "In", "In", "In", "In", "In", "In", "In", "In", "In", "In", "In", "In", "In", "In", "In", "In", "In", "In", "In", "In", "In", "In", "In", "In", "In", "In", "In", "In", "In", "In", "In", "In", "In", "In", "In", "In", "In", "In", "In", "In", "In", "In", "In", "In", "In", "In", "In", "In", "In", "In"], "positions_angstrom": [[-1.148, 6.101, 5.5], [-1.148, 11.318, 5.5], [-6.364, 6.101, 5.5], [-6.364, 11.318, 5.5], [-1.148, 0.885, 5.5], [-4.063, 9.557, 5.501], [-4.063, 14.774, 5.501], [1.153, 4.341, 5.501], [1.153, 9.557, 5.501], [-4.063, 4.341, 5.501], [-2.606, 7.829, 6.505], [-2.606, 13.045, 6.505], [-7.823, 7.829, 6.505], [2.61, 7.829, 6.505], [-2.606, 2.612, 6.505], [-5.214, 5.221, 6.503], [-5.214, 10.437, 6.503], [0.002, 0.004, 6.503], [0.002, 5.221, 6.503], [0.002, 10.437, 6.503], [-0.913, 9.147, 7.402], [-6.129, 3.931, 7.402], [-6.129, 9.147, 7.402], [4.304, 9.147, 7.402], [-0.913, 3.931, 7.402], [-4.301, 6.512, 7.402], [-4.301, 11.728, 7.402], [-9.518, 6.512, 7.402], [0.915, 6.512, 7.402], [0.915, 11.728, 7.402], [-1.743, 6.466, 8.287], [-1.743, 11.683, 8.287], [-6.96, 6.466, 8.287], [-6.96, 11.683, 8.287], [-1.743, 1.25, 8.287], [-3.472, 9.191, 8.285], [-3.472, 14.408, 8.285], [1.745, 3.975, 8.285], [1.745, 9.191, 8.285], [-3.472, 3.975, 8.285], [-5.215, 7.827, 9.237], [-5.215, 13.044, 9.237], [0.001, 2.611, 9.237], [0.001, 7.827, 9.237], [-5.215, 2.611, 9.237], [-2.607, 5.219, 9.245], [-2.607, 10.436, 9.245], [-7.823, 5.219, 9.245], [2.61, 5.219, 9.245], [2.61, 10.436, 9.245], [-1.349, 9.62, 10.221], [-6.566, 4.403, 10.221], [-6.566, 9.62, 10.221], [3.867, 9.62, 10.221], [-1.349, 4.403, 10.221], [-3.867, 6.03, 10.221], [-3.867, 11.247, 10.221], [-9.084, 6.03, 10.221], [1.349, 6.03, 10.221], [1.349, 11.247, 10.221], [-3.869, 8.634, 11.164], [-3.871, 13.853, 11.18], [1.352, 3.424, 11.171], [1.343, 8.638, 11.162], [-3.88, 3.421, 11.17], [-1.351, 7.005, 11.16], [-1.347, 12.232, 11.18], [-6.557, 7.019, 11.183], [-6.562, 12.226, 11.17], [-1.341, 1.792, 11.162], [-5.217, 5.215, 12.08], [-5.215, 10.43, 12.073], [-10.433, 5.217, 12.077], [0.0, 5.213, 12.076], [0.006, 10.434, 12.072], [-2.609, 7.817, 12.117], [-2.607, 13.044, 12.134], [-7.822, 7.832, 12.131], [2.608, 7.829, 12.115], [-2.607, 2.606, 12.11], [-3.465, 6.573, 13.094], [-3.457, 11.794, 13.108], [-8.673, 6.575, 13.093], [1.758, 6.589, 13.103], [1.76, 11.802, 13.098], [-1.74, 9.062, 13.084], [-6.969, 3.854, 13.112], [-6.967, 9.07, 13.117], [3.463, 9.073, 13.086], [-1.764, 3.852, 13.089], [-4.318, 9.123, 14.002], [-4.33, 14.329, 14.049], [0.884, 3.918, 14.022], [0.879, 9.148, 14.019], [-4.352, 3.931, 14.06], [-0.878, 6.507, 14.009], [-0.865, 11.735, 14.044], [-6.095, 6.521, 14.058], [-6.086, 11.716, 14.037], [-0.861, 1.283, 14.033], [-2.583, 5.196, 14.867], [-2.587, 10.409, 14.841], [-7.84, 5.229, 14.861], [-7.841, 10.446, 14.862], [2.619, 10.425, 14.847], [-5.184, 7.824, 14.906], [-5.203, 13.013, 14.923], [0.02, 2.597, 14.906], [-0.017, 7.835, 14.881], [-5.218, 2.612, 14.93], [-3.994, 6.98, 15.895], [-4.028, 12.142, 15.952], [-9.222, 6.971, 15.912], [1.142, 6.999, 15.932], [1.191, 12.208, 15.923], [-1.203, 8.678, 15.885], [-6.41, 3.455, 15.965], [-6.317, 8.719, 15.963], [4.043, 8.647, 15.907], [-1.163, 3.441, 15.913], [-3.798, 11.614, 18.517], [-4.812, 14.585, 18.994], [-7.971, 15.237, 18.968], [-11.09, 16.068, 18.998], [-2.798, 16.984, 18.867], [-5.952, 17.731, 18.925], [-8.963, 18.492, 18.907], [-12.018, 19.172, 18.502], [-0.732, 19.446, 18.499], [-3.83, 20.081, 18.968], [-6.936, 21.008, 18.968], [-10.055, 21.657, 18.991], [-6.869, 12.051, 19.024], [-9.952, 12.808, 18.705], [-7.969, 24.149, 18.84], [-5.567, 10.87, 21.671], [-6.634, 14.011, 21.684], [-9.782, 14.684, 21.679], [-12.915, 15.466, 21.651], [-4.556, 16.48, 21.684], [-7.726, 17.144, 21.694], [-10.825, 17.914, 21.668], [-3.487, 13.301, 21.655], [-2.429, 18.881, 21.656], [-5.618, 19.582, 21.673], [-8.724, 20.321, 21.697], [-1.444, 15.741, 21.664], [-3.536, 22.005, 21.67], [-6.648, 22.776, 21.676], [-9.778, 23.468, 21.66], [-5.522, 10.867, 24.666], [-6.566, 13.997, 24.666], [-9.696, 14.692, 24.666], [-12.826, 15.388, 24.666], [-4.479, 16.431, 24.666], [-7.609, 17.127, 24.666], [-10.739, 17.822, 24.666], [-13.869, 18.518, 24.666], [-2.392, 18.865, 24.666], [-5.522, 19.561, 24.666], [-8.652, 20.256, 24.666], [-11.782, 20.952, 24.666], [-3.436, 21.995, 24.666], [-6.566, 22.691, 24.666], [-9.696, 23.386, 24.666], [-5.31, 12.845, 27.365], [-6.353, 15.975, 27.365], [-9.483, 16.671, 27.365], [-12.613, 17.366, 27.365], [-4.266, 18.41, 27.365], [-7.396, 19.105, 27.365], [-10.526, 19.801, 27.365], [-3.223, 15.28, 27.365], [-2.18, 20.844, 27.365], [-5.31, 21.54, 27.365], [-8.44, 22.235, 27.365], [-11.57, 22.931, 27.365], [-8.44, 13.541, 27.365], [-11.57, 14.236, 27.365], [-9.483, 25.365, 27.365]]}, "structure_relaxed_by_DFT": {"cell_angstrom": [[5.217, 10.433, 0.0], [-10.433, 5.217, 0.0], [0.0, 0.0, 32.865]], "elements": ["O", "O", "O", "O", "O", "O", "O", "O", "O", "O", "Ca", "Ca", "Ca", "Ca", "Ca", "W", "W", "W", "W", "W", "O", "O", "O", "O", "O", "O", "O", "O", "O", "O", "O", "O", "O", "O", "O", "O", "O", "O", "O", "O", "Ca", "Ca", "Ca", "Ca", "Ca", "W", "W", "W", "W", "W", "O", "O", "O", "O", "O", "O", "O", "O", "O", "O", "O", "O", "O", "O", "O", "O", "O", "O", "O", "O", "Ca", "Ca", "Ca", "Ca", "Ca", "W", "W", "W", "W", "W", "O", "O", "O", "O", "O", "O", "O", "O", "O", "O", "O", "O", "O", "O", "O", "O", "O", "O", "O", "O", "Ca", "Ca", "Ca", "Ca", "Ca", "W", "W", "W", "W", "W", "O", "O", "O", "O", "O", "O", "O", "O", "O", "O", "In", "In", "In", "In", "In", "In", "In", "In", "In", "In", "In", "In", "In", "In", "In", "In", "In", "In", "In", "In", "In", "In", "In", "In", "In", "In", "In", "In", "In", "In", "In", "In", "In", "In", "In", "In", "In", "In", "In", "In", "In", "In", "In", "In", "In", "In", "In", "In", "In", "In", "In", "In", "In", "In", "In", "In", "In", "In", "In", "In"], "positions_angstrom": [[-1.148, 6.101, 5.5], [-1.148, 11.318, 5.5], [-6.364, 6.101, 5.5], [-6.364, 11.318, 5.5], [-1.148, 0.885, 5.5], [-4.063, 9.557, 5.501], [-4.063, 14.774, 5.501], [1.153, 4.341, 5.501], [1.153, 9.557, 5.501], [-4.063, 4.341, 5.501], [-2.606, 7.829, 6.505], [-2.606, 13.045, 6.505], [-7.823, 7.829, 6.505], [2.61, 7.829, 6.505], [-2.606, 2.612, 6.505], [-5.214, 5.221, 6.503], [-5.214, 10.437, 6.503], [0.002, 0.004, 6.503], [0.002, 5.221, 6.503], [0.002, 10.437, 6.503], [-0.913, 9.147, 7.402], [-6.129, 3.931, 7.402], [-6.129, 9.147, 7.402], [4.304, 9.147, 7.402], [-0.913, 3.931, 7.402], [-4.301, 6.512, 7.402], [-4.301, 11.728, 7.402], [-9.518, 6.512, 7.402], [0.915, 6.512, 7.402], [0.915, 11.728, 7.402], [-1.743, 6.466, 8.287], [-1.743, 11.683, 8.287], [-6.96, 6.466, 8.287], [-6.96, 11.683, 8.287], [-1.743, 1.25, 8.287], [-3.472, 9.191, 8.285], [-3.472, 14.408, 8.285], [1.745, 3.975, 8.285], [1.745, 9.191, 8.285], [-3.472, 3.975, 8.285], [-5.215, 7.827, 9.237], [-5.215, 13.044, 9.237], [0.001, 2.611, 9.237], [0.001, 7.827, 9.237], [-5.215, 2.611, 9.237], [-2.607, 5.219, 9.245], [-2.607, 10.436, 9.245], [-7.823, 5.219, 9.245], [2.61, 5.219, 9.245], [2.61, 10.436, 9.245], [-1.349, 9.62, 10.221], [-6.566, 4.403, 10.221], [-6.566, 9.62, 10.221], [3.867, 9.62, 10.221], [-1.349, 4.403, 10.221], [-3.867, 6.03, 10.221], [-3.867, 11.247, 10.221], [-9.084, 6.03, 10.221], [1.349, 6.03, 10.221], [1.349, 11.247, 10.221], [-3.837, 8.646, 11.1], [-3.834, 13.862, 11.095], [1.383, 3.433, 11.101], [1.378, 8.647, 11.099], [-3.839, 3.43, 11.097], [-1.382, 6.999, 11.095], [-1.383, 12.219, 11.101], [-6.597, 7.006, 11.1], [-6.598, 12.218, 11.102], [-1.381, 1.783, 11.089], [-5.216, 5.219, 12.06], [-5.219, 10.429, 12.066], [-10.436, 5.212, 12.056], [0.0, 5.216, 12.068], [0.002, 10.436, 12.066], [-2.608, 7.821, 12.099], [-2.611, 13.04, 12.102], [-7.824, 7.828, 12.104], [2.606, 7.825, 12.102], [-2.607, 2.606, 12.093], [-3.504, 6.584, 13.048], [-3.504, 11.794, 13.045], [-8.728, 6.586, 13.042], [1.711, 6.59, 13.056], [1.711, 11.81, 13.05], [-1.707, 9.06, 13.044], [-6.921, 3.842, 13.048], [-6.931, 9.066, 13.057], [3.502, 9.061, 13.05], [-1.717, 3.846, 13.041], [-4.277, 9.109, 13.887], [-4.268, 14.312, 13.863], [0.933, 3.896, 13.891], [0.932, 9.128, 13.883], [-4.296, 3.92, 13.89], [-0.934, 6.53, 13.881], [-0.932, 11.753, 13.895], [-6.164, 6.542, 13.881], [-6.15, 11.738, 13.894], [-0.935, 1.305, 13.863], [-2.599, 5.206, 14.853], [-2.598, 10.426, 14.844], [-7.833, 5.217, 14.836], [-7.839, 10.439, 14.868], [2.606, 10.442, 14.858], [-5.217, 7.822, 14.762], [-5.199, 13.027, 14.754], [0.006, 2.585, 14.75], [-0.011, 7.836, 14.752], [-5.235, 2.632, 14.764], [-4.095, 6.934, 15.79], [-4.061, 12.154, 15.791], [-9.3, 6.913, 15.779], [1.116, 6.981, 15.806], [1.129, 12.225, 15.802], [-1.152, 8.701, 15.779], [-6.379, 3.499, 15.8], [-6.337, 8.701, 15.813], [4.117, 8.697, 15.784], [-1.144, 3.428, 15.783], [-3.836, 11.477, 18.598], [-4.917, 14.567, 18.671], [-8.05, 15.24, 18.548], [-11.141, 15.993, 18.608], [-2.839, 17.0, 18.537], [-5.975, 17.681, 18.738], [-9.038, 18.426, 18.665], [-12.174, 19.129, 18.605], [-0.763, 19.454, 18.652], [-3.911, 20.096, 18.532], [-6.988, 20.908, 18.564], [-10.095, 21.568, 18.662], [-6.986, 12.099, 18.596], [-10.07, 12.814, 18.755], [-8.047, 24.031, 18.6], [-5.453, 10.978, 21.5], [-6.524, 14.088, 21.461], [-9.617, 14.832, 21.494], [-12.734, 15.5, 21.468], [-4.387, 16.516, 21.499], [-7.525, 17.224, 21.522], [-10.658, 17.946, 21.524], [-3.364, 13.4, 21.515], [-2.34, 18.952, 21.468], [-5.461, 19.688, 21.453], [-8.561, 20.376, 21.481], [-1.264, 15.84, 21.487], [-3.359, 22.063, 21.49], [-6.509, 22.816, 21.543], [-9.63, 23.511, 21.529], [-5.559, 10.852, 24.507], [-6.602, 13.982, 24.507], [-9.732, 14.678, 24.507], [-12.862, 15.373, 24.507], [-4.516, 16.417, 24.507], [-7.646, 17.112, 24.507], [-10.776, 17.808, 24.507], [-13.906, 18.503, 24.507], [-2.429, 18.851, 24.507], [-5.559, 19.546, 24.507], [-8.689, 20.242, 24.507], [-11.819, 20.938, 24.507], [-3.472, 21.981, 24.507], [-6.602, 22.676, 24.507], [-9.732, 23.372, 24.507], [-5.346, 12.831, 27.207], [-6.39, 15.961, 27.207], [-9.52, 16.656, 27.207], [-12.65, 17.352, 27.207], [-4.303, 18.395, 27.207], [-7.433, 19.091, 27.207], [-10.563, 19.786, 27.207], [-3.26, 15.265, 27.207], [-2.216, 20.83, 27.207], [-5.346, 21.525, 27.207], [-8.476, 22.221, 27.207], [-11.606, 22.916, 27.207], [-8.476, 13.526, 27.207], [-11.606, 14.222, 27.207], [-9.52, 25.351, 27.207]]}, "run_times": ["search of a film's placings with PET-MAD (180 atoms): 279 s on 16 vCPUs (AMD EPYC).", "r²SCAN+rVV10 relaxation of a slab, 5 runs (60 to 180 atoms): 29 to 781 s each on 16 vCPUs (AMD EPYC, Intel Xeon).", "r²SCAN+rVV10 levels of a slab (180 atoms): 284 s on 16 vCPUs (Intel Xeon)."]}